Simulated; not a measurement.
{"formula": "Tm2MgSe4", "space_group": "Fd-3m", "property": "electric field gradients and quadrupole couplings", "method": {"name": "r²SCAN+rVV10", "program": "our DFT code", "known_error": "In our tests on 74 crystals, 83 quadrupole couplings of various elements lay typically 10% from the measured ones, and within 25% four times in five, though small ones can be far off."}, "notes": ["The gradients are for atoms at rest. Vzz is the tensor's principal value of largest size.", "The remaining notes are on the crystal's structure and ground state.", "Tm is calculated as trivalent, with its 4f electrons held in the core, so their moment and levels are left out. Its PAW file is pslibrary's, regenerated with an added f projector that was set by agreement with VASP.", "Tm's empty 4f level may really lie below the conduction band, and narrow the gap.", "The gap in r²SCAN+rVV10 is typically 20 to 30% too narrow, by our tests."], "caution": "The crystal's structure or ground state is in some doubt; see the notes after the results.", "structure": {"origin_choice": 2, "cell": {"a": 11.449}, "sites": [["Tm", "16c", 0, 0, 0], ["Mg", "8b", 0.375, 0.375, 0.375], ["Se", "32e", 0.2449, 0.2449, 0.2449]], "relaxed_in": "r²SCAN+rVV10", "starting_structure": "a calculated one from the Materials Project"}, "values": {"sites": {"Tm": {"Vzz_1e21_V_per_m2": null}, "Mg": {"Vzz_1e21_V_per_m2": 0.0}, "Se": {"Vzz_1e21_V_per_m2": 6.2, "asymmetry": 0.0, "Vzz_axis": "along ⟨111⟩ (towards a neighbouring Mg)"}}}, "ground_state": {"method": "r²SCAN+rVV10", "program": "our DFT code", "energy_above_hull_meV_per_atom": 1, "magnetic_order_without_4f_moments": "none"}, "notes_on_the_results": {"notes": ["In 10²¹ V/m², Vzz comes out as +1.14 (asymmetry 0.00) at Tm. That isn't given as a value, since the 4f electrons are frozen as a round shell, which leaves out their own gradient.", "Among the atoms of Se, Vzz lies along 4 different directions.", "By Löwdin's projections, Se's p orbital along the axis of Vzz holds 1.64 electrons, and the two across it 1.64 each on average. These counts move charge from anions to cations, so they compare only between sites with like neighbours, and to about 0.03 electron. In our tests an imbalance of under 0.2 electron followed the gradient poorly.", "The remaining notes are on the crystal's structure and ground state.", "Learned potentials relaxed some other structures of this formula and put them higher, and DFT didn't calculate them, so one may still be lower."]}, "run_times": {"this_property": ["Our DFT code, r²SCAN+rVV10 single point with electric field gradients (14 atoms, 5×5×5 k-mesh): 23 s on 4 vCPUs (AMD EPYC).", "Our DFT code, r²SCAN+rVV10 single point (14 atoms, 5×5×5 k-mesh): 23 s on 4 vCPUs (AMD EPYC).", "Together these used 3.1 vCPU-minutes."]}}